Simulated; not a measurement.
{"formula": "OsCl3F", "space_group": "Pmma", "property": "band gap", "method": {"name": "HSE06, without phonons or spin–orbit coupling", "program": "dft", "known_error": "In our one test on a magnet of a 4d or 5d metal HSE06's gap was about 2 eV wider than the measured one, and in 44 magnetic insulators of 3d metals it missed by 0.7 eV on average."}, "notes": ["Whether the gap is direct is judged in the zone of the magnetic cell, which is twice as large as the crystal's primitive cell and folds its bands.", "Spin–orbit coupling, which is left out, may change this gap.", "An atomic sphere holds only a third to three quarters of a 4d or 5d ion's spin.", "The remaining notes are on the crystal's structure and ground state.", "The magnetic orders were compared without spin–orbit coupling, which is strong on Os, and can change which is lowest.", "r²SCAN+rVV10 can choose the wrong magnetic order, or give one to a crystal that really has none."], "caution": "The crystal's structure or ground state is in some doubt; see the notes after the results.", "structure": {"cell": {"a": 7.122, "b": 3.555, "c": 8.088}, "sites": [["Os", "2e", 0.25, 0, 0.2234], ["Cl", "2e", 0.25, 0, 0.5004], ["Cl", "4j", 0.031, 0.5, 0.2143], ["F", "2e", 0.25, 0, 0.9881]], "relaxed_in": "r²SCAN+rVV10", "starting_structure": "a calculated one from the Open Quantum Materials Database"}, "values": {"band_gap_eV": 2.24, "gap_type": "indirect, but nearly direct", "least_direct_gap_eV": 2.26, "band_gap_with_spin_orbit_eV": null, "sizes_of_the_largest_moments_within_atomic_spheres_μB": {"Os": 0.91, "Cl": 0.17, "F": 0.14}}, "ground_state": {"method": "r²SCAN+rVV10", "program": "dft", "energy_above_hull_meV_per_atom": 8, "band_gap_eV": 1.12, "band_gap_with_spin_orbit_eV": 0.82, "magnetic_order": "antiferromagnetic"}, "notes_on_the_results": {"notes": ["HSE06 with spin–orbit coupling isn't set up here for magnets. The change that the coupling makes in r²SCAN+rVV10 would leave a gap of 1.94 eV, but what it does to this partly filled shell there needn't hold in HSE06.", "The remaining notes are on the crystal's structure and ground state.", "By the formula's charges, its Os has four 5d electrons, and in an octahedron spin–orbit coupling usually leaves such an ion with no moment (J = 0). So the real crystal may well have no moments on Os, and no order of them. In our tests K₂OsBr₆ and Ba₂YIrO₆ kept their moments even with the coupling, though both are really non-magnetic (Warzanowski et al., doi:10.1103/PhysRevB.108.125120, 2023; and Hammerath et al., arXiv:1707.06027, 2017)."]}, "run_times": {"this_property": ["HSE06 single point with band energies (20 atoms, 3×3×3 k-mesh, bands at 7 k-points, spin-polarised): 55 s on 16 vCPUs (AMD EPYC)."]}}